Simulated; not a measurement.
{"formula": "NH4Zn4(NH3)(PO4)3", "space_group": "P-1", "property": "surface energy and band edges", "of": {"face": "(0 1 -1)", "termination": "H (out of H2O), with O at 0.30 Å, HO (out of H2O) at 0.75 Å and N at 0.89 Å beneath it as cut"}, "method": {"name": "r²SCAN on a slab, with HSE06 for the band edges that are marked so", "program": "dft", "known_error": "In our tests on ten faces, ionisation energies were on average 0.4 eV off in HSE06 and 0.8 in r²SCAN, and up to 1.1 and 1.7 too low (MgO), and seven faces' affinities 0.3 and 0.4 eV off on average, and up to 0.9 and 1.2; the surface energy is untested."}, "notes": ["The band edges are the crystal's own, and leave out the face's states in the gap.", "The cut isn't flat, but goes round some atoms.", "The cut breaks 4.6 Zn–O (1.91 to 1.94 Å) bonds per nm², besides 4.6 H···O (1.78 to 2.07 Å) hydrogen bonds, for the two new faces together.", "The slab is bare and stoichiometric. A learned potential (PET-OMat) chose its cut and starting positions, from which r²SCAN relaxed it, with its middle held. A reconstruction may have been missed.", "The remaining notes are on the crystal's structure and ground state.", "The gap in r²SCAN is typically 20 to 30% too narrow, by our tests."], "caution": "Some of these results are doubtful; see the notes after them.", "values": {"surface_energy_J_per_m2": 0.56, "ionisation_energy_eV": 6.8, "electron_affinity_eV": 2.33, "ionisation_energy_hse06_eV": 7.72, "electron_affinity_hse06_eV": 1.92, "gap_at_face_eV": 3.9, "filled_surface_states_above_valence_top_eV": 0.57, "tensile_surface_stress_averaged_over_directions_N_per_m": 0.5, "outer_atoms_move_out_from_slab_middle_A": {"H": -1.26}}, "structure": {"cell": {"a": 5.18, "b": 7.979, "c": 15.908, "alpha": 94.11, "beta": 92.96, "gamma": 108.45}, "sites": [["Zn", "2i", 0.091, 0.4248, 0.1147], ["Zn", "2i", 0.1771, 1.0048, 0.892], ["Zn", "2i", 0.2145, 0.8348, 0.5401], ["Zn", "2i", 0.3852, 0.3643, 0.3702], ["P", "2i", 0.1788, 0.7581, 0.7267], ["P", "2i", 0.2141, 0.7974, 0.0516], ["P", "2i", 0.3696, 0.2421, 0.5621], ["O", "2i", 0.0164, 0.736, 0.6381], ["O", "2i", 0.0128, 0.6298, 0.081], ["O", "2i", 0.0333, 0.5966, 0.7727], ["O", "2i", 0.0637, 0.2096, 0.549], ["O", "2i", 0.15, 0.7939, 0.9539], ["O", "2i", 0.1769, 0.9632, 0.0967], ["O", "2i", 0.1804, 0.9338, 0.7732], ["O", "2i", 0.431, 0.0726, 0.585], ["O", "2i", 0.4725, 0.7654, 0.7123], ["O", "2i", 0.4884, 0.7087, 0.5221], ["O", "2i", 0.5014, 0.3859, 0.6337], ["O", "2i", 0.5087, 0.797, 0.0672], ["N", "2i", 0.171, 0.8496, 0.2783], ["N", "2i", 0.4551, 0.4005, 0.1104], ["H", "2i", 0.023, 0.9089, 0.2841], ["H", "2i", 0.0862, 0.7145, 0.2698], ["H", "2i", 0.2713, 0.8971, 0.2269], ["H", "2i", 0.3087, 0.8835, 0.3315], ["H", "2i", 0.3963, 0.4856, 0.9003], ["H", "2i", 0.4542, 0.3058, 0.0638], ["H", "2i", 0.4887, 0.6394, 0.834]], "relaxed_in": "r²SCAN", "starting_structure": "a calculated one from the Materials Project", "slab": {"atoms": 168, "thickness_A": 21.2, "surface_cell": {"a": 5.18, "b": 17.05, "gamma": 96.2}}}, "ground_state": {"method": "r²SCAN", "program": "dft", "energy_above_hull_meV_per_atom": 0, "magnetic_order": "none"}, "notes_on_the_results": {"notes": ["Relaxing moves H atoms by up to 1.5 Å, so the values are of a face that has rearranged, and may no longer end as it was cut.", "The surface energy isn't converged with thickness: a thinner slab gives 0.61 J/m².", "Relaxed in a learned potential, the crystal itself gains a little by distorting, which may have lowered this surface energy by up to 0.02 J/m².", "The surface stress isn't converged with thickness: a thinner slab gives 0.3 N/m.", "Another cut of this face, which the learned potential puts about as low or lower, wasn't calculated to the end or failed a check."]}, "run_times": {"this_property": ["The learned potential PET-OMat, first guess at the structure, which DFT may not use (56 atoms): 49 s on 4 vCPUs (AMD EPYC).", "The learned potential PET-OMat, screening and relaxations of candidate slabs, 4 runs: from 6.8 min (at most 128 atoms, 1 face) to 23 min (at most 128 atoms, 6 faces) on 16 vCPUs, summing to 62 min.", "r²SCAN relaxation in a fixed cell, 6 runs (cell with vacuum): from 57 s (168 atoms, 2 k-points, 12 steps) to 6.2 min (280 atoms, 2 k-points, 14 steps) on 16 vCPUs, summing to 16 min.", "r²SCAN single point, 10 runs: from 15 s (56 atoms, 36 k-points) to 3.4 min (168 atoms, 8 k-points, cell with vacuum) on 16 vCPUs, summing to 12 min.", "r²SCAN single point with band energies, 4 runs: from 6 s (56 atoms, 12 k-points, bands at 1 k-point) to 11 min (280 atoms, 6 k-points, bands at 17 k-points, cell with vacuum) on 16 vCPUs, summing to 15 min.", "HSE06 single point with band energies (56 atoms, 12 k-points, bands at 1 k-point): 29 s on 32 vCPUs (Intel Xeon).", "HSE06 single point (112 atoms, 3 k-points, cell with vacuum): 2.3 min on 16 vCPUs (Intel Xeon).", "Together these used 29 vCPU-hours.", "These runs were for 4 cuts of its faces together."]}}